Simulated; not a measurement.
{"formula": "LaFe2Ni3", "space_group": "P6/mmm", "property": "electric field gradients and quadrupole couplings", "method": {"name": "r²SCAN", "program": "our DFT code", "known_error": "In our tests on 74 crystals, none a known magnet or with a U, 83 quadrupole couplings lay typically 10% from the measured ones, but small ones can be far off, and in four salts with nearly degenerate d orbitals Fe's Mössbauer splittings were mostly 1.6 to 3 times too large."}, "notes": ["The gradients are for atoms at rest. Vzz is the tensor's principal value of largest size. A coupling is the size of eQVzz/h, for the isotope's tabulated quadrupole moment Q (Stone, IAEA, INDC(NDS)-0833, 2021).", "The gradient at Ni is less sure than the known error says. In our repeats of gradients over 0.3 × 10²¹ V/m² that passed our other checks, our DFT code's and VASP's sizes differed by over a quarter at 17 of 48 sites of Ni and 12 of 44 of Ir, against 4% of all others.", "The gradients are those of the magnetic state, whose order, uneven filling of the orbitals or slight distortion can give a site a gradient or an asymmetry that the structure's symmetry forbids. Where it makes a site's atoms differ, the largest is given. An NQR line leaves out the hyperfine field of that order, which would split it.", "The remaining notes are on the crystal's structure and ground state.", "r²SCAN puts the magnetic metals Cr, Fe and Co too low in energy beside many of their compounds, so one that has been made can seem unstable, most of all where that element is among its competing phases.", "r²SCAN can give a metal moments that are too large, or that the real one lacks, and can choose the wrong order."], "caution": "Some of these results are doubtful; see the notes after them.", "values": {"sites": {"La": {"Vzz_1e21_V_per_m2": 5.79, "asymmetry": 0.0, "Vzz_axis": "along c", "isotope": "139La", "quadrupole_coupling_size_MHz": 28.9, "highest_NQR_line_MHz": 6.19}, "Fe": {"Vzz_1e21_V_per_m2": -8.36, "asymmetry": 0.0}, "Ni": {"Vzz_1e21_V_per_m2": -2.22, "asymmetry": 0.84, "isotope": "61Ni", "quadrupole_coupling_size_MHz": 8.69, "highest_NQR_line_MHz": 4.83}}}, "structure": {"cell": {"a": 5.157, "c": 3.875}, "sites": [["La", "1a", 0, 0, 0], ["Fe", "2c", "1/3", "2/3", 0], ["Ni", "3g", 0.5, 0, 0.5]], "relaxed_in": "r²SCAN", "starting_structure": "a calculated one from the Alexandria database"}, "ground_state": {"method": "r²SCAN", "program": "our DFT code", "energy_above_hull_meV_per_atom": 52, "magnetic_order": "ferromagnetic"}, "notes_on_the_results": {"notes": ["At Fe and Ni, a coarser mesh of k-points may change the gradient by up to a quarter, or by 0.04 × 10²¹ V/m² where it is small.", "Where the asymmetry is near 1, Vzz's sign and axis say little."]}, "run_times": {"this_property": ["Our DFT code, r²SCAN single point with electric field gradients (6 atoms, 5,376 k-points, spin-polarised): 56 s on 16 vCPUs (AMD EPYC).", "Our DFT code, r²SCAN single point with electric field gradients (6 atoms, 2,499 k-points, spin-polarised): 76 s on 4 vCPUs (AMD EPYC).", "Together these used 20 vCPU-minutes."]}}